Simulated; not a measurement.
{"formula": "ScAuGaAl", "space_group": "Pmmm", "property": "orbital make-up of the electronic states", "method": {"name": "r²SCAN, with Löwdin's projections of the states", "program": "our DFT code", "known_error": "In our tests on 61 crystals, our DFT code and VASP agreed within 0.05 eV on a centre and 1 point on a share nine times in ten, but another choice of orbitals often changes a share by 10 to 60% of itself, and typically moves a centre by 0.1 eV, or by 0.3 for an early metal's d and 0.7 for a metal's p."}, "notes": ["Our DFT code projects the states on free atoms' orbitals, made orthogonal by Löwdin's method, and our own script averages over energy, so counts and shares are approximate.", "A shell's centre is the mean energy of the middle 80% of its filled states, over all its element's atoms, and its marks are the means around their 10% and 90% points. Its count includes its share of the bonds, so a formally empty shell has one too.", "Energies are from the Fermi level, and states are counted down to −12 eV, or −17 for Sc 3d, Ga 4s, Ga 4p and Al 3p. A shell may have gaps between its marks, so its centre is a mean and needn't be a level. Weight in a distant band can pull a mark far out, and the centre too.", "Densities of states are of both spins, and are converged to about 5%, except beside narrow peaks and in dips. Those at the Fermi level are averaged over about 0.1 eV, so beside a steep edge they take in its tail.", "The rest of the states lies in shells that aren't named, such as most elements' outer s, or in no orbital, as between the atoms. Most metals' empty p shells aren't projected on, so their neighbours' counts and shares take in part of that weight.", "The d shell of Sc is wide enough to take in part of the neighbours' states, so its weight in the filled states and at the Fermi level can be too high.", "These states are calculated without spin–orbit coupling, which would split Au 5d."], "values": {"filled_shells": {"Sc 3d": {"electrons_per_atom": 2.1, "centre_eV": -2.1, "lower_mark_eV": -6.2, "upper_mark_eV": -0.3}, "Au 5d": {"electrons_per_atom": 9.5, "centre_eV": -5.3, "lower_mark_eV": -6.3, "upper_mark_eV": -3.6}, "Ga 4s": {"electrons_per_atom": 1.2, "centre_eV": -6.45, "lower_mark_eV": -9.2, "upper_mark_eV": -2.0}, "Ga 4p": {"electrons_per_atom": 2.4, "centre_eV": -3.32, "lower_mark_eV": -7.2, "upper_mark_eV": -0.7}, "Al 3p": {"electrons_per_atom": 2.2, "centre_eV": -3.67, "lower_mark_eV": -8.0, "upper_mark_eV": -0.6}}, "states_at_the_fermi_level_per_eV_per_atom": 0.36, "mean_states_per_eV_per_atom_in_ranges_from_the_fermi_level": {"−1.5 to 0 eV": 0.49, "−0.3 to 0 eV": 0.4, "0 to 0.3 eV": 0.36, "0 to 1.5 eV": 0.38}, "shares_at_the_fermi_level_percent": {"Sc 3d": 46, "Al 3p": 16, "Ga 4p": 15, "Au 5d": 8, "Ga 4s": 2, "the rest": 13}, "states_at_the_fermi_level_per_eV_per_atom_of_its_element": {"Sc 3d": 0.67, "Au 5d": 0.12, "Ga 4s": 0.026, "Ga 4p": 0.22, "Al 3p": 0.23}}, "structure": {"cell": {"a": 4.006, "b": 4.098, "c": 4.196}, "sites": [["Sc", "1a", 0, 0, 0], ["Au", "1d", 0.5, 0, 0.5], ["Ga", "1f", 0.5, 0.5, 0], ["Al", "1g", 0, 0.5, 0.5]], "relaxed_in": "r²SCAN", "starting_structure": "a calculated one from the Alexandria database"}, "ground_state": {"method": "r²SCAN", "program": "our DFT code", "energy_above_hull_meV_per_atom": 106, "magnetic_order": "none"}, "notes_on_the_results": {"notes": ["Within 1.5 eV of the Fermi level the density of states, per eV and atom and averaged over about 0.1 eV, is highest (0.54) at −0.45 eV. Within 1.5 eV of the Fermi level it is lowest (0.32) at +0.90 eV."]}, "run_times": {"this_property": ["Our DFT code, r²SCAN single point with density of states (4 atoms, 9×9×9 k-mesh, 16×16×16 k-mesh for the density of states): 33 s on 4 vCPUs (AMD EPYC)."]}}